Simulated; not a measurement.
{"step": "CoH(PF3)2* → Co(PF3)2* + H*", "face": "CoAl(110)", "about": "Part of a network of reactions for the thermal atomic layer deposition of CoAl on itself. The slab was cut from the crystal at rev-vdW-DF2's lattice (a = 2.839 Å), and is 6.2 Å thick, with its lowest 50% of atoms held and Al and Co outermost. It's the face that NiAl and RhAl have lowest in rev-vdW-DF2, and its surface energy is 5% above that of CoAl's own lowest, (210), at the middle of the film's range of chemical potentials. In rev-vdW-DF2's tests of this slab with Cl, CO and an adatom, a finer k-mesh than the energies' moved an energy of adsorption by up to 0.02 eV (0.8%), a wider cell (where the site was the same) by 0.006 eV (0.3%), and more held layers by 0.04 eV (1.9%), where the percentages are of those energies' mean size. The clean slab has no moment in rev-vdW-DF2, but r²SCAN+rVV10 has a magnetic state that is 41 meV an atom lower, which isn't used.", "method": "Plane-wave PAW DFT in our DFT code. rev-vdW-DF2 made the structures and vibrations, from starts that learned potentials proposed, and r²SCAN+rVV10, optB88-vdW and RPBE are single points on those structures. optB88-vdW is close kin to rev-vdW-DF2, so their agreement shows little, and RPBE has no dispersion, so it binds large fragments too weakly. A star marks what is adsorbed. Each fragment is alone in its cell on a clean face, where a film that grows is crowded and rough. Energies are electronic, with no zero-point energy unless they say so. The slab is Al32Co32, with its lowest 32 atoms held, in a cell of 0.91 nm² by 25 Å, with a dipole correction. Its k-mesh is 2×2 shifted for structures and 3×3 shifted for energies, which are extrapolated from a Gaussian smearing of 0.2 eV. Each energy had a search for lower electronic states. rev-vdW-DF2's also tested for a magnet, and the other methods have spin only where it found one. Wavenumbers are with the slab held still, so by the reduced mass the stretch of a bond to one of its atoms is too low, by up to about half where that atom is much the lighter. Reactants and products are each at their lowest found, and apart, from runs that aren't among those timed here. Atoms count as bonded within 1.22 times the sum of their covalent radii plus 0.1 Å, and hollows of different stacking aren't told apart.", "search": "The learned potential PET-MAD began 18 scans and 40 guesses with the bonds half made, and refined the lowest, which it also tried at 24 other places. Another learned potential climbed from 32 copies of the lowest tops. DFT tried 4 of the lowest paths, and a lower one may exist. Moves between sites and conformers are taken to be faster than the step. One calculator jumped between all these structures, which is the likely cause of any warning on its trajectory's energy.", "known_errors": ["Against 15 barriers of small molecules on Ru, Rh, Ir and NiAl, derived from measurements (three are those of functionals that match molecular beams, one of them RPBE), the mean absolute error was 0.41 eV (46% of the mean size) in rev-vdW-DF2, 0.50 (55%) in r²SCAN+rVV10, 0.35 (39%) in optB88-vdW and 0.16 (18%) in RPBE. On average rev-vdW-DF2 put the 7 from the gas 0.56 eV (77%) too low, the 5 splittings on the surface 0.29 eV (31%) too low and the 3 recombinations 0.28 eV (22%) too high. In rev-vdW-DF2, 29 differences between them of over 0.2 eV (0.87 on average) were 58% off, and 86% had the right sign. So rev-vdW-DF2 missed our pass mark (0.2 eV and 25%, with differences under 50% off and 85% right in sign). RPBE met it. Trends between faces are barely tested. No measured case had a halogen, a precursor or a large ligand, or was on Mo or a silicide.", "In all 26 whole reactions that were checked against tabulated enthalpies (of metal halides, carbonyls and RuO₄), all four methods put the way from the gaseous precursor to the film too far uphill, by a mean 1.6 to 1.9 eV a molecule (47% to 57% of the mean size). Their spread doesn't show this error, and how it's shared among the steps is unknown.", "A random 162 steps were searched again on PET-MAD alone, about three times as hard and from another seed. In rev-vdW-DF2 its top was over 0.1 eV lower (about 14% of a typical barrier) in 24, and that much higher in 11. Only 10 of the lower ones were converged saddles that lead to the products, and those were at most 0.5 eV lower.", "As a test of the program alone, VASP made r²SCAN+rVV10 single points on the same structures for 1099 steps of smaller fragments without spin. Its barriers differed from our DFT code's by a mean 0.004 eV (0.6% of their mean size), and by at most 0.03."], "outcome": "The top is a saddle that was converged on DFT's forces, with a negative curvature along its mode. DFT relaxations from its two sides gave the structures before and after it. Those could stop at 0.05 eV/Å, so either may be a shelf and no true minimum. The Co–H distance is already 1.88 Å in the minimum before this saddle, which is past what counts as a bond. DFT also followed that first stretch, and its top lies 0.02 eV lower in rev-vdW-DF2, though that is no converged saddle.", "top_above_the_reactants_eV": {"rev-vdW-DF2": 0.21, "r²SCAN+rVV10": 0.19, "optB88-vdW": 0.2, "RPBE": 0.3, "range": "0.11 eV, 49% of their mean size (0.02 eV without RPBE)"}, "reaction_energy_eV": {"rev-vdW-DF2": -0.26, "r²SCAN+rVV10": -0.22, "optB88-vdW": -0.25, "RPBE": -0.18, "range": "0.08 eV, 35% of their mean size (0.04 eV without RPBE)", "signs": "agree"}, "rates": {"about": "By transition-state theory, at kT/h over the highest in free energy of the top and the two sides, with no tunnelling, diffusion or count of equivalent paths. Where two fragments meet, a constant is per site, and is to be multiplied by both coverages. The adsorbate's atoms vibrate harmonically on a rigid slab, with imaginary modes and those under 50 cm⁻¹ raised to that, which understates the entropy of what is loosely bound.", "°C": [200, 300, 400], "forward": {"rev-vdW-DF2_zero_point_change_to_the_top_eV": -0.05, "rev-vdW-DF2_prefactor_over_the_top_at_300_°C_per_s": "1.8e+12", "log10_rate_constant_per_s": {"rev-vdW-DF2": [10.5, 10.8, 11.0], "r²SCAN+rVV10": [10.7, 11.0, 11.2], "optB88-vdW": [10.6, 10.9, 11.2], "RPBE": [9.6, 10.1, 10.4], "range": [1.1, 0.9, 0.8], "range_without_RPBE": [0.2, 0.2, 0.2]}}, "backward": {"rev-vdW-DF2_zero_point_change_to_the_top_eV": -0.02, "rev-vdW-DF2_prefactor_over_the_top_at_300_°C_per_s": "1.7e+12", "log10_rate_constant_per_s": {"rev-vdW-DF2": [7.4, 8.2, 8.8], "r²SCAN+rVV10": [8.1, 8.8, 9.3], "optB88-vdW": [7.6, 8.4, 9.0], "RPBE": [7.4, 8.2, 8.8], "range": [0.7, 0.6, 0.5], "range_without_RPBE": [0.7, 0.6, 0.5]}}}, "in_rev-vdW-DF2": {"apart": {"CoH(PF3)2*": "Co to 2 Al and 2 Co; H to 1 Co", "Co(PF3)2*": "Co to 2 Al and 2 Co", "H*": "H to 2 Co"}, "along_the_path": {"before": {"eV_against_the_top_on_the_structures_mesh": -0.02, "parting_Co1–H10_Å": 1.88, "bonded": "Co to 2 Al and 1 Co; H to 1 Al and 1 Co"}, "top": {"eV_against_the_top_on_the_structures_mesh": 0.0, "parting_Co1–H10_Å": 2.25, "bonded": "Co to 2 Al and 2 Co; H to 1 Al and 2 Co"}, "after": {"eV_against_the_top_on_the_structures_mesh": -0.06, "parting_Co1–H10_Å": 3.0, "bonded": "Co to 2 Al and 2 Co; H to 1 Al and 2 Co"}}, "at_the_top": {"bonds_to_the_slab_Å": {"Co1–Al(s)": [2.31, 2.38], "Co1–Co(s)": [2.53, 2.76], "H10–Co(s)": [1.68, 1.76], "H10–Al(s)": [2.03]}, "own_bonds_Å": {"Co1–P3": 2.07, "F2–P3": 1.59, "P3–F4": 1.58, "P3–F5": 1.59, "Co1–P7": 2.06, "F6–P7": 1.58, "P7–F8": 1.59, "P7–F9": 1.59}, "bader_charge_e": -1.19, "bader_charges_e": {"Co1": -0.58, "F2": -0.81, "P3": 2.31, "F4": -0.79, "F5": -0.81, "F6": -0.79, "P7": 2.29, "F8": -0.82, "F9": -0.81}, "work_function_eV": {"clean": 5.0, "with_it": 5.53}, "d_band_centre_of_the_bonded_atoms_when_clean_eV": -0.72, "largest_move_of_a_slab_atom_Å": 0.19, "wavenumbers_cm-1": "6 24 27 30 34 63 84 116 139 177 179 204 232 309 325 331 344 352 358 374 491 502 763 779 788 793 798 833 850 1114", "structure_Å": "Co1 0.00 0.00 1.67; F2 2.50 -1.48 3.05; P3 1.62 -0.15 2.95; F4 1.41 0.03 4.50; F5 2.82 0.89 2.81; F6 -1.35 0.44 4.44; P7 -1.42 0.84 2.91; F8 -2.99 0.63 2.78; F9 -1.44 2.41 3.13; H10 0.45 -2.04 0.85; Al(s) -1.06 -1.12 -0.14; Al(s) 0.75 1.33 -0.07; Co(s) -1.72 1.21 -0.12; Co(s) 1.46 -1.09 -0.09; Co(s) -0.10 -3.38 -0.15"}}, "doubts": ["Some of these results are doubtful; see the notes after them."], "notes_on_the_results": {"doubts": ["On a rigid slab the saddle has no imaginary mode, so its lowest one is left out of the rates."]}, "run_times": ["a search for a fragment's poses with the learned potential PET-MAD (74 atoms): 892 s on 16 vCPUs (Intel Xeon).", "a search for a step's saddles with the learned potential PET-MAD (74 atoms): 449 s on 16 vCPUs (AMD EPYC).", "rev-vdW-DF2 search for a saddle and its ends in our DFT code, with the learned potential PET-MAD choosing the steps, 3 runs (74 atoms): 310 to 940 s each on 16 vCPUs (AMD EPYC, Intel Xeon).", "rev-vdW-DF2 relaxation of a slab in our DFT code (64 atoms): 17 s on 16 vCPUs (AMD EPYC).", "rev-vdW-DF2 single point on a slab in our DFT code, with a search for lower electronic states, 3 runs (64 to 74 atoms): 11 to 492 s each on 16 vCPUs (AMD EPYC, Intel Xeon).", "r²SCAN+rVV10 single point on a slab in our DFT code, with a search for lower electronic states, 2 runs (64 to 74 atoms): 66 to 159 s each on 16 vCPUs (AMD EPYC, Intel Xeon).", "optB88-vdW single point on a slab in our DFT code, with a search for lower electronic states, 2 runs (64 to 74 atoms): 23 to 46 s each on 16 vCPUs (AMD EPYC, Intel Xeon).", "RPBE single point on a slab in our DFT code, with a search for lower electronic states, 2 runs (64 to 74 atoms): 18 to 24 s each on 16 vCPUs (AMD EPYC).", "searches for saddles and their ends with a learned potential, and not DFT (74 atoms): 29 s on one shared H100.", "rev-vdW-DF2 force constants of an adsorbate by finite differences in our DFT code, 2 runs (74 atoms): 262 to 574 s each on 16 vCPUs (AMD EPYC, Intel Xeon)."]}